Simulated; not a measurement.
{"formula": "Ca2Pt2As", "space_group": "Immm", "property": "relaxed structure and formation energy", "method": {"name": "r²SCAN", "program": "our DFT code", "known_error": "On compounds other than oxides and halides in our tests, it missed measured formation enthalpies by 0.06 eV per atom and volumes by 1.6% on average. Its competing phases and elements may have used any of our builds. Put on one zero, their energies agreed within 0.13 meV per atom in nine of ten, but about one magnetic run in fifty ended in another state."}, "notes": ["A learned potential took the relaxation's first steps, and DFT finished it. No distortion of lower symmetry was looked for, except any that an order of spins or orbitals brings, so the crystal may be unstable against one.", "The values with spin–orbit coupling rest on a further run, with no atom moved. All the others leave it out. In our tests on six compounds, our DFT code and VASP differed by 0.01 eV per atom on average in the coupling's effect on the formation energy.", "The hull is built from a list of measured and predicted phases of these elements, in the same method. Most of those were relaxed by a learned potential and then loosely by DFT, which in a few left the potential's cell as it was.", "In our tests the cohesive energies of 22 transition metals missed by 0.4 eV per atom on average, and a compound carries its elements' errors in proportion.", "The states at the Fermi level are averaged over about 0.1 eV.", "The formation energy is relative to fcc Ca, fcc Pt and black As (not its usual form).", "Our list of phases has no other structure of this formula, so none was compared."], "structure": {"cell": {"a": 4.388, "b": 5.517, "c": 8.612}, "sites": [["Ca", "4i", 0, 0, 0.3056], ["Pt", "4g", 0, 0.2571, 0], ["As", "2b", 0, 0.5, 0.5]], "relaxed_in": "r²SCAN", "before_relaxation": {"source": "a calculated one from the Alexandria database", "space_group": "Immm", "cell": {"a": 4.412, "b": 5.553, "c": 8.701}, "sites": [["Ca", "4i", 0, 0, 0.3063], ["Pt", "4g", 0, 0.2572, 0], ["As", "2b", 0, 0.5, 0.5]]}}, "values": {"formation_energy_eV_per_atom": -1.074, "energy_above_hull_meV_per_atom": 79, "cohesive_energy_eV_per_atom": 4.75, "band_gap_eV": 0.0, "states_at_fermi_level_per_eV_per_atom": 0.16, "unenhanced_sommerfeld_coefficient_mJ_per_K2_per_mol_of_atoms": 0.37, "density_g_per_cm3": 8.69, "volume_Å3_per_atom": 20.85, "magnetic_order": "none", "formation_energy_with_spin_orbit_eV_per_atom": -1.039, "band_gap_with_spin_orbit_eV": 0.0, "states_at_fermi_level_with_spin_orbit_per_eV_per_atom": 0.17, "dimensions_of_bonding": 3, "is_polar": false, "nearest_neighbours_Å": {"Pt–As": 2.61, "Ca–Pt": 2.99}, "neighbours": {"Ca": "6 Pt (2 at 2.99 and 4 at 3.07 Å), 4 As (2 at 3.23 and 2 at 3.43 Å) and 5 Ca (1 at 3.35 and 4 at 3.65 Å)", "Pt": "2 As at 2.61 Å, 2 Pt at 2.68 and 2.84 Å and 6 Ca (2 at 2.99 and 4 at 3.07 Å)", "As": "4 Pt at 2.61 Å and 8 Ca (4 at 3.23 and 4 at 3.43 Å) [AsPt₄Ca₈ icosahedron]"}, "lowest_mixture_of_other_formulas": [{"formula": "CaPt2", "space_group": "Fd-3m", "share_of_atoms": 0.48, "formation_energy_eV_per_atom": -1.024, "structure_is_from": "the Materials Project"}, {"formula": "Ca4As3", "space_group": "Pbam", "share_of_atoms": 0.28, "formation_energy_eV_per_atom": -1.372, "structure_is_from": "the Materials Project"}, {"formula": "CaPtAs", "space_group": "I4_1md", "share_of_atoms": 0.24, "formation_energy_eV_per_atom": -1.153, "structure_is_from": "Alexandria"}], "energy_above_that_mixture_meV_per_atom": 79}, "notes_on_the_results": {"notes": ["Through its 4 As, Ca shares edges with 6 Ca, and corners with 16 Ca (Ca–As–Ca 80 to 180°). That count leaves out Pt.", "No lower state came from starting with parallel spins."]}, "run_times": {"relaxation_and_ground_state": ["The learned potential PET-MAD, first guess at the structure, which DFT may not use (5 atoms): 12 s on 4 vCPUs (AMD EPYC).", "Our DFT code, r²SCAN single point, 5 runs (5 atoms): from 7 s (96 k-points, spin-polarised) to 14 s (864 k-points) on 4 vCPUs (AMD EPYC), summing to 49 s.", "Our DFT code, r²SCAN relaxation (5 atoms, 432 k-points, 5 steps): 14 s on 4 vCPUs (AMD EPYC).", "Our DFT code, r²SCAN single point with band energies (5 atoms, 480 k-points, bands at 313 k-points): 18 s on 4 vCPUs (AMD EPYC).", "Our DFT code, r²SCAN single point with density of states (5 atoms, 245 k-points, 1,960-point k-mesh for the density of states): 19 s on 4 vCPUs (AMD EPYC).", "Our DFT code, r²SCAN+SOC single point with density of states (5 atoms, 245 k-points, 1,960-point k-mesh for the density of states): 23 s on 16 vCPUs (AMD EPYC).", "Together these used 14 vCPU-minutes."]}}